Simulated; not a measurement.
{"formula": "RbMgAuSe2", "space_group": "Cmme", "property": "effective masses", "method": {"name": "r²SCAN+rVV10 without spin–orbit coupling or phonons, as the bare bands' conductivity masses, averaged over each edge's carriers at 300 K", "program": "The DFT code and BoltzTraP2 26.3.1", "known_error": "In our tests against HSE06 with spin–orbit coupling, r²SCAN's mean masses were 8% off for the electrons of 12 semiconductors and 13% off for the holes of nine, which were mostly too light."}, "notes": ["A carrier's mass is the harmonic mean over directions.", "The distance to the next band is the least at one k-point, among the states within 0.1 eV of the edge.", "Spin–orbit coupling on its heavy atoms can change the masses markedly.", "Coordinates of k are in the reciprocal axes of the conventional cell.", "The remaining notes are on the crystal's structure and ground state.", "The gap in r²SCAN+rVV10 is typically 20 to 30% too narrow, by our tests.", "With spin–orbit coupling a gap in r²SCAN+rVV10 is usually too narrow, so it needn't be nearer the real one than the gap without."], "caution": "Some of these results are doubtful; see the notes after them.", "structure": {"cell": {"a": 6.44, "b": 14.193, "c": 6.039}, "sites": [["Rb", "4g", 0, 0.25, 0.2835], ["Mg", "4a", 0.25, 0, 0], ["Au", "4d", 0, 0, 0.5], ["Se", "8m", 0, 0.1158, 0.7975]], "relaxed_in": "r²SCAN+rVV10", "starting_structure": "a calculated one from the Alexandria database"}, "values": {"electron_mass_mₑ": 0.36, "electron_masses_by_direction_mₑ": {"along c": 0.32, "along b": 0.35, "along a": 0.45}, "electron_density_of_states_mass_mₑ": 0.69, "effective_density_of_conduction_states_at_300_K_per_cm3": 1.4e+19, "conduction_bottom_at": "near k = (0, 0, 0.11)", "distance_to_the_next_conduction_band_eV": 0.17, "hole_mass_mₑ": 0.71, "hole_masses_by_direction_mₑ": {"along a": 0.29, "along c": 1.8, "along b": 4.8}, "hole_density_of_states_mass_mₑ": 1.8, "effective_density_of_valence_states_at_300_K_per_cm3": 6.3e+19, "valence_top_at": "Γ", "distance_to_the_next_valence_band_eV": 0.14}, "ground_state": {"method": "r²SCAN+rVV10", "program": "dft", "energy_above_hull_meV_per_atom": 0, "magnetic_order": "none"}, "notes_on_the_results": {"notes": ["HSE06 puts the conduction bottom at zone-boundary point k = (0, 1, 0), so the electrons' masses may differ from these."]}, "run_times": {"this_property": ["r²SCAN+rVV10 single point with band energies (10 atoms, 36 k-points, bands at 42 k-points): 13 s on 4 vCPUs (AMD EPYC).", "r²SCAN+rVV10 single point with band energies, 5 runs (10 atoms, 36 k-points): from 8 s (bands at 255 k-points) to 16 s (bands at 320 k-points) on 16 vCPUs (AMD EPYC), summing to 55 s.", "BoltzTraP2, band interpolation and Boltzmann transport (10 atoms, 5 bands, 720 irreducible k-points): 15 s on 4 vCPUs (Intel Xeon).", "Together these used 17 vCPU-minutes."]}}